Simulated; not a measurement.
{"formula": "SrCuAs", "space_group": "P6_3/mmc", "property": "point defect", "of": {"defect": "Mg on Cu's site"}, "method": {"name": "HSE06 supercell at one k-point, with the atoms held where r²SCAN left them after a search in PBEsol, and corrected for its size", "program": "VASP 6.6.1, with our DFT code for the band gap and the permittivities, and pydefect 0.10.1 for the correction", "known_error": "Twenty donors' levels were 0.13 eV from measured ones on average, but the eight deeper than 0.1 eV were 0.3 off and the worst 1.2."}, "notes": ["Charges from +1 to −1 were calculated, in a supercell of 48 atoms whose images lie 11.2 Å apart. There, at one mean-value k-point, away from Γ, VASP relaxed ten defect structures with PBEsol, and then, with r²SCAN, the best at each charge that the defect held. A relaxation stops, often at its first step in the second functional, once it is predicted to gain under 4 meV more in the first or 8 meV in the second, and that gain is counted. One that runs out of steps may have up to 50 meV left. The size correction (after Kumagai and Oba) uses a static permittivity of 16.5 to 19.2 by axis.", "Only the nearest neighbours are listed, so longer bonds may be left out.", "A shallow level's depth isn't the hybrid's own, since the model takes its mass and permittivity from the study in r²SCAN."], "caution": "Some of these results are doubtful; see the notes after them.", "structure": {"cell": {"a": 4.248, "c": 8.566}, "sites": [["Sr", "2a", 0, 0, 0], ["Cu", "2c", "1/3", "2/3", 0.25], ["As", "2d", "1/3", "2/3", 0.75]], "relaxed_in": "r²SCAN", "starting_structure": "a calculated one from the Materials Project"}, "values": {"host_band_gap_eV": 0.54, "stable_charges": [1, 0], "transition_levels": [{"charges": "+1/0", "above_valence_band_eV": 0.51, "below_conduction_band_eV": 0.03, "kind": "shallow donor"}]}, "ground_state": {"method": "r²SCAN", "program": "our DFT code", "energy_above_hull_meV_per_atom": 0, "magnetic_order": "none"}, "notes_on_the_results": {"notes": ["VASP then ran HSE06 on two of the defect's structures and on the perfect cell, with the atoms held. Those are the states that were stable in r²SCAN or might become so, and the hybrid hasn't tested any other charge. The valence-band top is the perfect cell's highest level, moved by r²SCAN's step from its k-point to the true top, and the gap of 0.5 eV is HSE06's by our DFT code.", "As the Fermi level rises through the gap, the defect's charge goes from +1 to 0. (+1/0) is shallow: no deeper state of its electron was found, and a hydrogen-like model with a calculated band mass of 0.68 free-electron masses binds it by roughly 0.028 eV. No negative state was found to be stable in the gap.", "Counting from the valence-band top, the study from r²SCAN's energies, in the same gap, has (+1/0) shallow, about 0.028 eV from the conduction-band bottom by a hydrogen-like model.", "At a charge of +1, it has 3 As at 2.51 Å, where Cu had 3 As at 2.45 Å.", "In HSE06 some of the charge is in a band at a charge of 0, so that state is left out.", "At a charge of −1 the extra electrons spread widely from each of the search's usual starting structures that settled in PBEsol, whose conduction band lies too low. So four distorted starting structures were relaxed again at a k-point where that band lies 0.17 eV higher. None gave a settled structure with those electrons localised in the gap. A DX centre isn't ruled out.", "These further numbers aren't settled. A state at a charge of 0 isn't counted, since some of the charge is in a band. If it is counted, then by HSE06's own states, at +1 and 0, (+1/0) lies 0.04 eV below the conduction-band bottom. The energy of so spread an electron depends on the cell. At its one k-point, the perfect crystal's lowest empty level lies 0.22 eV above the conduction-band bottom, and the electron gains up to 0.12 eV by exchange with itself.", "The remaining notes are on the crystal's structure and ground state.", "In r²SCAN, a gap as narrow as this crystal's is often half the real one, or less."]}, "run_times": {"this_property": ["Our DFT code, r²SCAN single point (6 atoms, 81 k-points): 6 s on 4 vCPUs (AMD EPYC).", "Our DFT code, HSE06 single point with band energies, 2 runs (6 atoms, 196 k-points): 44 s (bands at 3 k-points) and 57 s (bands at 1 k-point) on 16 vCPUs (AMD EPYC).", "Our DFT code, r²SCAN single point with band energies (6 atoms, 196 k-points, bands at 4 k-points): 8 s on 4 vCPUs (AMD EPYC).", "Our DFT code, r²SCAN DFPT Γ-point phonons, permittivity and Born charges with their ground state (6 atoms, 405 k-points, further k-points of its own for the field's response): 66 s on 16 vCPUs (AMD EPYC).", "pydefect, finite-size charge corrections, 10 runs: 2 to 3 s each on 4 vCPUs, summing to 21 s.", "Its runs, timed or not, include those on the perfect crystal, and the semilocal search for the defect's structures."]}}